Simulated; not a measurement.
{"formula": "Hf2FeRh", "space_group": "P4/mmm", "property": "optical response and colour of a metal", "method": {"name": "r²SCAN", "program": "dft", "known_error": "In our tests on 21 metals, its reflectance near 633 nm missed the measured one by 4 percentage points in the median, but by 19 to 28 in copper, TiN and AuAl₂, and in an earlier test by 38 in VN."}, "notes": ["The spectrum is that of independent particles, without local fields or spin–orbit coupling. The free electrons' damping isn't calculated, but taken as 0.1 eV. The transitions between bands are smeared by 0.1 eV, and their lifetimes, which would smooth peaks and dips, are left out.", "A reflectance is a flat surface's at normal incidence, and the colour is that of its mirror reflection in daylight. They and ε are means over polarisations. The film is free-standing and has that mean ε, and the sunlight is AM1.5G. The sphere is far smaller than the wavelength, and a value for a range is a mean over photon energy.", "These are the figures of the magnetic order that is given, and can change much with that order. The plasma energy and colour can be far off if the moments are false.", "The lowest plasmon is taken as the first energy at which ε₁ rises through zero with an ε₂ under 2, or under 5 if that zero is sharp. The strongest peak of energy loss can lie far higher. Over 8 eV ε₁ often grazes zero, so the plasmon can be many eV wide, and another zero could have counted. Its energy hasn't been tested against measurement.", "The remaining notes are on the crystal's structure and ground state.", "r²SCAN puts the magnetic metals Cr, Fe and Co too low in energy beside many of their compounds, so one that has been made can seem unstable, most of all where that element is among its competing phases.", "r²SCAN can give a metal moments that are too large, or that the real one lacks, and can choose the wrong order."], "caution": "The crystal's structure or ground state is in some doubt; see the notes after the results.", "structure": {"cell": {"a": 4.516, "c": 3.245}, "sites": [["Hf", "2e", 0, 0.5, 0.5], ["Fe", "1a", 0, 0, 0], ["Rh", "1c", 0.5, 0.5, 0]], "relaxed_in": "r²SCAN", "starting_structure": "a calculated one from the Alexandria database"}, "values": {"unscreened_plasma_energy_of_free_electrons_eV": 4.76, "least_unscreened_plasma_energy_over_polarisations_eV": 4.37, "polarisation_of_plasmon_and_onset": "along c", "lowest_plasmon_eV": 13.11, "interband_onset_eV": null, "reflectance_percent": {"450 nm": 46, "550 nm": 51, "633 nm": 54, "650 nm": 54}, "permittivity_at_633_nm": {"ε1": 0.95, "ε2": 21}, "interband_ε2": {"0.5 eV": 38, "0.75 eV": 30, "1 eV": 24, "1.25 eV": 20, "1.5 eV": 23, "2 eV": 20, "3 eV": 16, "5 eV": 12}, "colour_CIELAB": {"L*": 77, "a*": 1, "b*": 4, "C*": 5}, "sunlight_absorbed_by_an_opaque_piece_percent": 44, "daylight_through_a_10_nm_film_percent": 25, "width_of_hyperbolic_range_eV": 0.0, "absorption_of_a_small_sphere_in_water_um2_per_um3": {"400 to 700 nm": 14, "700 to 1350 nm": 5.8}, "mean_interband_ε2_from_800_to_2500_nm": 26}, "ground_state": {"method": "r²SCAN", "program": "dft", "energy_above_hull_meV_per_atom": 40, "magnetic_order": "antiferromagnetic"}, "notes_on_the_results": {"notes": ["The free electrons' plasma energy is 4.76 eV (4.4 across c and 5.5 along c). The plasmon is given for light polarised along c, where the crystal conducts best. That polarisation's ε₁ first rises through zero at 2.01 eV, but with an ε₂ of 16 that is too damped to count as a plasmon. The lowest zero that is sharp, or has little loss, is the plasmon at 13.11 eV.", "For light polarised along c, the ε₂ of the transitions between bands is already over 1 at 0.3 eV, the lowest energy that is looked at, so no onset is given. A clear window, in which it stays under 1 just above the plasmon, is looked for only where the plasmon lies under 5 eV.", "At 633 nm, by axis, ε is 1.7 + 24i across c and −0.50 + 16i along c. Depending on the polarisation, it reflects 55% across c and 51% along c, a contrast of 5 points by the unrounded values.", "The absorption of a small sphere of it in water has no strong, clear peak between 0.5 and 5 eV, but rises to 39 μm² per μm³ by 5 eV. The sphere's plasmon needs ε₁ near −3.5 and a small ε₂.", "From 1.18 eV to 2.00 eV, ε₁ is negative for one polarisation and positive for another, and that is the widest of several such stretches. But to count as hyperbolic it has to be larger in size than ε₂ in both, and no such range is 0.05 eV wide. Within that stretch it comes nearest at 1.33 eV, where ε is 5.1 + 21i across c and −5.3 + 23i along c.", "The remaining notes are on the crystal's structure and ground state.", "Another structure of this formula, one from Alexandria in space group P4/mmm too but with its atoms arranged differently, lies 25 meV per atom below the crystal."]}, "run_times": {"this_property": ["r²SCAN single point with independent-particle optics (8 atoms, 648 k-points, 324-point k-mesh for the optics, 168 bands, k·p interpolation between the k-points, spin-polarised): 4.6 min on 4 vCPUs (Intel Xeon)."]}}